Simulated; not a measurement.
{"layers_of": "HfCp", "formula": "HfC5H5", "series": "Only the coverage changes.", "abbreviations": {"Cp": "cyclopentadienyl, C5H5"}, "face": "HfSi(210)", "about": "Part of a network of reactions for the thermal atomic layer deposition of HfSi on itself. The slab was cut from the crystal at rev-vdW-DF2's lattice (a = 6.878, b = 3.778, c = 5.234 Å), and is 6.0 Å thick, with its lowest 42% of atoms held and Si outermost. In rev-vdW-DF2 it had the lowest surface energy of 39 endings of 9 low-index faces that aren't polar, each in its smallest cell, at chemical potentials midway between those of the film's equilibria with its two neighbouring solids. In rev-vdW-DF2's tests of this slab with Cl, CO and an adatom, a finer k-mesh than the energies' moved an energy of adsorption by up to 0.004 eV (0.2%), a wider cell (where the site was the same) by 0.009 eV (0.5%), and more held layers by 0.07 eV (4.1%), where the percentages are of those energies' mean size.", "method": "Plane-wave PAW DFT in our DFT code. rev-vdW-DF2 made the structures and vibrations, from starts that learned potentials proposed, and r²SCAN+rVV10, optB88-vdW and RPBE are single points on those structures. optB88-vdW is close kin to rev-vdW-DF2, so their agreement shows little. RPBE has no dispersion, so it binds large fragments too weakly, to the slab and to each other. A star marks what is adsorbed. Energies are electronic, with no zero-point energy unless they say so. PET-MAD ran with D3 dispersion. The slab is Hf24Si24, with its lowest 20 atoms held, in a cell of 1.07 nm² by 25 Å, with a dipole correction. Its k-mesh is 2×2 shifted for structures and 3×3 for energies, which are extrapolated from a Gaussian smearing of 0.2 eV. Each energy had a search for lower electronic states. rev-vdW-DF2's also tested for a magnet, and the other methods have spin only where it found one. Each layer is the lowest that was found with every copy whole and touching the slab, and with no atom of the slab over about 1.8 Å from its site. It has to repeat with the cell, so an order that doesn't fit is missed. Copies may not come within bonding distance, of about 1.25 single bonds, except by metal, Si or B atoms, or as bare P. Nothing here tests a layer against breaking up, or against a compound of the film. The cell holds only a few copies, and some counts can't pack evenly in it. So where the binding jumps, and by how much, depends on the cell as well as on the ligand. ", "known_errors": ["Against 9 binding energies of H, O and small molecules on Ru, Rh and Ir, derived from measurements, the mean absolute error was 0.33 eV (29% of the mean size) in rev-vdW-DF2, 0.49 (43%) in r²SCAN+rVV10, 0.33 (29%) in optB88-vdW and 0.29 (25%) in RPBE. In rev-vdW-DF2, all of them were too strong. RPBE's error is mostly that of NH₃ and two alkanes, which it binds too weakly or not at all. In rev-vdW-DF2, 7 differences between them of over 0.2 eV (0.61 on average) were 25% off, and 100% had the right sign. So rev-vdW-DF2 missed our pass mark (0.2 eV and 25%, with differences under 50% off and 85% right in sign). Trends between faces are barely tested. No measured case had a halogen, a precursor or a large ligand, or was on Mo or a compound.", "Against the 7 densest layers seen in vacuum on Ru and Rh, the mean absolute error was 0.10 of a layer (17% of the mean size) in rev-vdW-DF2, 0.14 (23%) in r²SCAN+rVV10, 0.10 (17%) in optB88-vdW and 0.08 (14%) in RPBE. Ours end where one more molecule binds by under 30 kT, partly at assumed temperatures, and Cl's and Br's were 56% and 31% too dense in rev-vdW-DF2, though slow sticking may limit the measured ones. Against 2 measured falls of binding with coverage on Ru, the mean absolute error was 0.18 eV (41% of the mean size) in rev-vdW-DF2, 0.15 (34%) in r²SCAN+rVV10, 0.18 (40%) in optB88-vdW and 0.07 (16%) in RPBE. So rev-vdW-DF2 met our pass mark (20% in the layers, and 0.2 eV and 50% in the falls). No measured case was of a large ligand, or on Mo or a compound.", "For 42 random fragments and faces, a search twice as long from another seed differed by 0.010 eV a copy on average over 216 counts (4% of their mean change with coverage), and 0.24 at worst, where no atom of the slab had moved by over 0.8 Å. Where one had, it was 0.037 eV a copy on average over 69 counts (11% of their mean change with coverage), and 0.23 at worst.", "In 54 random cases with no spin in the narrower cells, VASP's r²SCAN+rVV10 gave the changes in a copy's mean energy with coverage within 0.011 eV of this program's on average (2.4% of their mean size), and 0.05 eV at worst."], "search": "At each count the learned potential PET-MAD began 64 to 96 relaxations, of ordered and random arrangements and of changes to the lowest. Another learned potential also ranked the lowest, with short anneals. DFT relaxed up to 5 of each count, and a lower one may exist.", "reaction": "Hf(solid) + 5 CH4(g) → Hf(Cp)* + 7.5 H2(g)", "how_to_read": "A further copy's energy is the mean for those added since the row before. Structures have z from the clean slab's highest atom, and leave out H. Distances between copies leave out H.", "clean_face_in_rev-vdW-DF2": {"sides_Å": [[11.48, 0.0], [-4.77, 9.32]], "repeats_of_its_smallest_cell": 2, "work_function_eV": 4.4, "highest_atoms_Å": "Si 4.94 3.32 -0.71; Si 2.56 7.98 -0.71; Si -0.15 2.08 -0.71; Si -2.54 6.73 -0.71; Hf 2.24 3.33 -0.88; Hf -0.15 7.99 -0.88; Hf 7.37 4.53 -0.87; Hf 4.98 9.19 -0.87; Hf 4.35 5.90 -0.44; Hf 6.74 1.24 -0.44; Hf -0.80 4.75 -0.43; Hf 1.59 0.09 -0.43; Si 1.60 5.85 -0.01; Si 3.99 1.19 -0.01; Si 6.65 7.20 0.00; Si 9.04 2.55 0.00"}, "layers": [{"copies": 1, "per_nm²": 0.9, "each_further_copy_eV": {"rev-vdW-DF2": 4.38, "r²SCAN+rVV10": 5.02, "optB88-vdW": 4.39, "RPBE": 5.72, "range": "1.34 eV, 27% of their mean size (0.64 eV without RPBE)", "signs": "agree"}, "in_rev-vdW-DF2": {"copies_by_their_bonds": {"C to 1 Hf; Hf to 4 Hf and 2 Si": 1}, "bonds_to_the_slab_Å": {"C–Hf": "2.86", "Hf–Hf": "3.14 to 3.78", "Hf–Si": "2.54 to 2.81"}, "mean_bader_charge_e": 0.52, "work_function_eV": 3.75, "largest_move_of_a_slab_atom_Å": 0.4, "structure_Å": "Hf 2.88 8.03 1.41; C 1.04 8.94 2.85; C 1.77 8.05 3.66; C 3.08 8.58 3.83; C 3.17 9.80 3.12; C 1.91 10.01 2.47"}}, {"copies": 2, "per_nm²": 1.9, "each_further_copy_eV": {"rev-vdW-DF2": 4.31, "r²SCAN+rVV10": 4.88, "optB88-vdW": 4.3, "RPBE": 5.97, "range": "1.67 eV, 34% of their mean size (0.58 eV without RPBE)", "signs": "agree"}, "mean_of_all_copies_eV": {"rev-vdW-DF2": 4.35, "r²SCAN+rVV10": 4.95, "optB88-vdW": 4.35, "RPBE": 5.84}, "in_rev-vdW-DF2": {"copies_by_their_bonds": {"C to 1 Hf; H to 1 Hf; Hf to 2 Hf and 2 Si": 1, "C to 1 Hf; H to 1 Hf; Hf to 3 Hf and 2 Si": 1}, "bonds_to_the_slab_Å": {"C–Hf": "2.61 to 2.79", "Hf–Hf": "2.92 to 3.47", "Hf–Si": "2.59 to 2.99", "H–Hf": "2.31 to 2.32"}, "to_the_nearest_other_copy_Å": "2.52", "contacts_of_bonding_length_between_copies": {"H–Hf": 1, "C–Hf": 1, "Hf–Hf": 1}, "mean_bader_charge_e": 0.38, "work_function_eV": 3.41, "largest_move_of_a_slab_atom_Å": 0.35, "structure_Å": "Hf 1.09 7.84 1.70; C 2.56 8.21 3.71; C 3.07 9.06 2.70; C 2.06 10.02 2.38; C 0.95 9.79 3.27; C 1.27 8.69 4.08; Hf -2.09 7.11 1.46; C -1.12 5.20 2.27; C -2.47 5.05 2.80; C -2.71 6.08 3.72; C -1.56 6.88 3.85; C -0.51 6.37 2.97"}}, {"copies": 3, "per_nm²": 2.8, "each_further_copy_eV": {"rev-vdW-DF2": 4.02, "r²SCAN+rVV10": 4.69, "optB88-vdW": 3.8, "RPBE": 5.23, "range": "1.43 eV, 32% of their mean size (0.89 eV without RPBE)", "signs": "agree"}, "mean_of_all_copies_eV": {"rev-vdW-DF2": 4.24, "r²SCAN+rVV10": 4.86, "optB88-vdW": 4.16, "RPBE": 5.64}, "in_rev-vdW-DF2": {"copies_by_their_bonds": {"Hf to 4 Hf and 2 Si": 1, "Hf to 2 Hf and 1 Si": 1, "Hf to 2 Hf and 2 Si": 1}, "bonds_to_the_slab_Å": {"Hf–Hf": "2.98 to 3.70", "Hf–Si": "2.61 to 3.05"}, "to_the_nearest_other_copy_Å": "2.99 to 3.03", "contacts_of_bonding_length_between_copies": {"Hf–Hf": 3}, "mean_bader_charge_e": 0.32, "work_function_eV": 3.91, "largest_move_of_a_slab_atom_Å": 0.33, "structure_Å": "Hf 2.47 7.92 1.58; C 4.62 7.98 2.84; C 3.62 8.40 3.75; C 2.75 7.29 4.01; C 3.23 6.19 3.27; C 4.36 6.61 2.51; Hf 0.02 9.61 2.11; C -1.26 11.33 3.46; C -1.00 10.22 4.31; C 0.41 10.14 4.51; C 1.02 11.20 3.78; C -0.01 11.93 3.13; Hf -0.58 6.70 1.73; C -2.21 6.62 3.65; C -2.40 5.41 2.92; C -1.21 4.64 3.02; C -0.29 5.37 3.83; C -0.91 6.59 4.22"}}, {"copies": 4, "per_nm²": 3.7, "each_further_copy_eV": {"rev-vdW-DF2": 4.21, "r²SCAN+rVV10": 4.76, "optB88-vdW": 4.22, "RPBE": 6.58, "range": "2.37 eV, 48% of their mean size (0.55 eV without RPBE)", "signs": "agree"}, "mean_of_all_copies_eV": {"rev-vdW-DF2": 4.23, "r²SCAN+rVV10": 4.84, "optB88-vdW": 4.18, "RPBE": 5.88}, "in_rev-vdW-DF2": {"copies_by_their_bonds": {"Hf to 2 Hf and 2 Si": 1, "C to 1 Hf; H to 1 Hf; Hf to 3 Hf and 1 Si": 1, "Hf to 3 Hf and 2 Si": 1, "C to 1 Hf; Hf to 2 Hf and 2 Si": 1}, "bonds_to_the_slab_Å": {"C–Hf": "2.59 to 2.81", "Hf–Hf": "2.96 to 3.73", "Hf–Si": "2.54 to 3.15", "H–Hf": "2.19"}, "to_the_nearest_other_copy_Å": "2.82 to 3.10", "contacts_of_bonding_length_between_copies": {"C–Hf": 1, "Hf–Hf": 4}, "mean_bader_charge_e": 0.3, "work_function_eV": 3.44, "largest_move_of_a_slab_atom_Å": 0.3, "structure_Å": "Hf 2.23 8.31 1.73; C 4.25 8.06 3.21; C 4.02 9.45 3.12; C 2.79 9.73 3.77; C 2.25 8.51 4.25; C 3.15 7.47 3.90; Hf -0.61 9.53 2.04; C -3.04 9.46 2.25; C -2.51 8.27 2.91; C -1.83 8.72 4.09; C -1.92 10.13 4.15; C -2.68 10.59 3.06; Hf 5.50 2.97 1.54; C 4.81 4.97 2.73; C 4.28 3.90 3.50; C 5.36 3.19 4.08; C 6.56 3.84 3.68; C 6.23 4.94 2.86; Hf -0.48 6.62 1.87; C -1.41 5.46 3.97; C -1.61 4.57 2.89; C -0.33 4.21 2.38; C 0.67 4.87 3.18; C -0.01 5.65 4.15"}}, {"copies": 5, "per_nm²": 4.7, "each_further_copy_eV": {"rev-vdW-DF2": 6.02, "r²SCAN+rVV10": 6.52, "optB88-vdW": 6.13, "RPBE": 8.76, "range": "2.74 eV, 40% of their mean size (0.50 eV without RPBE)", "signs": "agree"}, "mean_of_all_copies_eV": {"rev-vdW-DF2": 4.59, "r²SCAN+rVV10": 5.17, "optB88-vdW": 4.57, "RPBE": 6.45}, "in_rev-vdW-DF2": {"copies_by_their_bonds": {"C to 1 Hf; H to 1 Hf; Hf to 4 Hf and 2 Si": 1, "C to 1 Hf; H to 1 Hf; Hf to 3 Hf and 2 Si": 1, "Hf to 1 Hf and 1 Si": 1, "C to 1 Hf; H to 1 Hf; Hf to 2 Hf and 1 Si": 1, "Hf to 2 Hf and 2 Si": 1}, "bonds_to_the_slab_Å": {"C–Hf": "2.47 to 2.83", "Hf–Hf": "3.08 to 3.80", "Hf–Si": "2.55 to 3.27", "H–Hf": "2.18 to 2.33"}, "to_the_nearest_other_copy_Å": "2.23 to 2.76", "contacts_of_bonding_length_between_copies": {"C–Hf": 5, "Hf–Hf": 5, "H–Hf": 2}, "mean_bader_charge_e": 0.23, "work_function_eV": 3.0, "largest_move_of_a_slab_atom_Å": 0.33, "structure_Å": "Hf 5.06 3.18 1.57; C 4.39 5.34 2.42; C 3.70 4.41 3.27; C 4.66 3.68 4.00; C 5.97 4.15 3.62; C 5.77 5.25 2.71; Hf -2.22 6.91 1.58; C -1.30 4.92 2.08; C -2.74 4.75 2.57; C -2.87 5.73 3.67; C -1.65 6.27 3.99; C -0.63 5.85 3.04; Hf 8.05 2.64 2.63; C 9.68 3.08 4.68; C 10.24 2.11 3.82; C 9.41 0.96 3.85; C 8.32 1.24 4.72; C 8.49 2.55 5.23; Hf 3.62 0.38 2.12; C 1.25 0.69 2.06; C 1.49 -0.36 3.03; C 2.10 0.25 4.17; C 2.25 1.63 3.92; C 1.74 1.91 2.63; Hf 0.82 7.31 2.03; C 0.95 9.24 3.32; C 0.78 8.34 4.43; C 1.87 7.45 4.49; C 2.81 7.82 3.48; C 2.27 8.93 2.79"}}, {"copies": 6, "per_nm²": 5.6, "each_further_copy_eV": {"rev-vdW-DF2": 9.1, "r²SCAN+rVV10": 10.0, "optB88-vdW": 8.89, "RPBE": 11.22, "range": "2.33 eV, 24% of their mean size (1.11 eV without RPBE)", "signs": "agree"}, "mean_of_all_copies_eV": {"rev-vdW-DF2": 5.34, "r²SCAN+rVV10": 5.98, "optB88-vdW": 5.29, "RPBE": 7.25}, "in_rev-vdW-DF2": {"copies_by_their_bonds": {"C to 1 Hf; H to 1 Hf (×2); Hf to 3 Hf and 2 Si": 2, "Hf to 4 Hf and 2 Si": 2, "Hf to 1 Hf": 2}, "bonds_to_the_slab_Å": {"C–Hf": "2.51", "Hf–Hf": "3.22 to 3.75", "Hf–Si": "2.66 to 2.77", "H–Hf": "2.20 to 2.27"}, "to_the_nearest_other_copy_Å": "2.30 to 2.43", "contacts_of_bonding_length_between_copies": {"H–Hf": 6, "Hf–Hf": 4, "C–Hf": 8}, "mean_bader_charge_e": 0.13, "work_function_eV": 3.37, "largest_move_of_a_slab_atom_Å": 0.28, "structure_Å": "Hf 1.98 7.86 1.63; C 0.13 8.51 2.96; C -0.30 7.69 1.73; C -0.59 6.26 2.15; C -0.32 6.28 3.61; C -0.02 7.53 4.06; Hf 4.37 3.21 1.63; C 2.09 3.03 1.72; C 1.80 1.60 2.15; C 2.06 1.63 3.60; C 2.37 2.87 4.06; C 2.52 3.85 2.96; Hf -2.77 6.82 1.68; C -4.27 5.53 3.21; C -3.25 6.01 4.08; C -3.29 7.42 4.09; C -4.36 7.84 3.26; C -5.00 6.67 2.77; Hf -0.38 2.16 1.68; C -2.62 2.01 2.77; C -1.88 0.87 3.21; C -0.86 1.35 4.08; C -0.90 2.77 4.09; C -1.97 3.18 3.26; Hf 6.36 1.14 3.11; C 6.20 0.60 5.68; C 7.35 1.41 5.49; C 6.90 2.68 5.03; C 5.49 2.63 4.89; C 5.06 1.34 5.30; Hf 3.97 5.80 3.12; C 3.82 5.26 5.68; C 4.96 6.07 5.50; C 4.52 7.33 5.03; C 3.10 7.29 4.89; C 2.67 6.00 5.30"}}], "denser_layers": "With 7 copies PET-MAD's relaxations left no such layer: a copy rose out of contact with the slab (11 starts); two copies came within bonding distance (11 starts); a copy broke up (9 starts); one of the slab's atoms left its site (1 start). DFT didn't try that count. Beyond 5 in the cell further copies bind over 3.5 eV more weakly than a lone one in rev-vdW-DF2, so those rows are forced packings. A real layer may saturate well before that.", "unevenness": "In rev-vdW-DF2 these counts lie above patches of a thinner and a denser layer: 2 (0.23 eV a cell). Either the copies gather into islands, or the cell or the search missed a lower arrangement.", "whether_the_methods_agree_on_further_copies": {"margin_eV": 0.05, "on_each_member's_sign": {"agree": 6, "disagree": 0}, "on_each_pair's_order": {"agree": 12, "disagree": 3}}, "run_times": ["a search for a fragment's layers with the learned potential PET-MAD (136 atoms): 2,622 s on 16 vCPUs (Intel Xeon).", "anneals by molecular dynamics, and relaxations with a learned potential, and not DFT, 6 runs (59 to 114 atoms): 84 to 142 s each on one shared H100.", "relaxations with a learned potential, and not DFT, 6 runs (59 to 114 atoms): 1 to 3 s each on one shared H100.", "rev-vdW-DF2 relaxation of a slab in our DFT code, 27 runs (48 to 114 atoms): 69 to 1,032 s each on 16 vCPUs (AMD EPYC, Intel Xeon).", "rev-vdW-DF2 single point on a slab in our DFT code, with a search for lower electronic states, 8 runs (48 to 114 atoms): 46 to 1,088 s each on 16 vCPUs (AMD EPYC, Intel Xeon).", "r²SCAN+rVV10 single point on a slab in our DFT code, with a search for lower electronic states, 7 runs (48 to 114 atoms): 94 to 466 s each on 16 vCPUs (AMD EPYC, Intel Xeon).", "optB88-vdW single point on a slab in our DFT code, with a search for lower electronic states, 7 runs (48 to 114 atoms): 55 to 91 s each on 16 vCPUs (AMD EPYC, Intel Xeon).", "RPBE single point on a slab in our DFT code, with a search for lower electronic states, 7 runs (48 to 114 atoms): 33 to 154 s each on 16 vCPUs (AMD EPYC, Intel Xeon)."]}